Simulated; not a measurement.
{"formula": "MoTe2", "space_group": "P-6m2", "property": "second-order optical susceptibility", "method": {"name": "r²SCAN perturbation theory to third order, for the electrons at low frequency with the ions held, on the structure from r²SCAN+rVV10", "program": "The DFT code, with our own scripts for the figures over directions", "known_error": "In our tests on CdTe, ZnGeP₂, GaAs and ZnO, whose gaps in r²SCAN are under 1.5 eV, the largest entries were 1.2, 1.2, 1.35 and 3.2 times those measured with infrared light (ZnO's by Zu et al., arXiv:2304.14532), and a smaller entry was far rougher."}, "notes": ["The response has local fields but no excitons, and keeps r²SCAN's own gap, which is about 1.4 eV on its k-mesh, though a mesh can miss the band edges.", "d is half of χ⁽²⁾, in Voigt's notation with x along a and z along c. Symmetry, and Kleinman's at low frequency, gives the entries that aren't listed, and all change sign in the inverted crystal.", "A powder's d is Kurtz and Perry's root mean square over orientations, which ignores phase matching. The largest d is a size, without its sign.", "A direction in square brackets is a lattice vector's.", "The values leave out spin–orbit coupling.", "The remaining notes are on the crystal's structure and ground state.", "Without spin–orbit coupling, a narrow gap in r²SCAN+rVV10 of a compound of Sb, Te, Hg or Tl can be too wide as well as too narrow.", "With spin–orbit coupling a gap in r²SCAN+rVV10 is usually too narrow, so it needn't be nearer the real one than the gap without."], "caution": "The crystal's structure or ground state is in some doubt; see the notes after the results.", "values": {"powder_d_pm_per_V": 12.8, "largest_d_with_pump_and_harmonic_polarised_alike_pm_per_V": 18.5, "light_polarised_for_that_d": "along [1 −1 0]", "d_pm_per_V": {"d22": 18.5}, "refractive_indices_for_light_polarised": {"across c": 4.112, "along c": 2.28}, "miller_ratio_pm_per_V": 0.007}, "measured": ["Measured on MoTe2 (2H, P63/mmc): refractive index 4.84 (at 1550 nm, in the basal plane, spectroscopic ellipsometry).", "Measured on MoTe2 (2H, P63/mmc): refractive index 3.3 (at 1550 nm, along c, spectroscopic ellipsometry).", "Measured on MoTe2 (2H, P63/mmc): refractive index 4.9 (single crystal, in the basal plane, 77 K, long-wavelength limit, n-type)."], "structure": {"cell": {"a": 3.537, "c": 7.83}, "sites": [["Mo", "1a", 0, 0, 0], ["Te", "2h", "1/3", "2/3", 0.2294]], "relaxed_in": "r²SCAN+rVV10", "starting_structure": "a calculated one from the Alexandria database"}, "ground_state": {"method": "r²SCAN+rVV10", "program": "dft", "energy_above_hull_meV_per_atom": 34, "magnetic_order": "none"}, "notes_on_the_results": {"notes": ["Miller's ratio is the powder's d over the cube of the mean linear susceptibility. The run bounds its own numerical error at 0.24 pm/V in an entry of d.", "The remaining notes are on the crystal's structure and ground state.", "In a separate calculation of its elastic constants at 0 K, a strain lowered the structure's energy, so it came out mechanically unstable. These values are for it undistorted.", "The crystal lies 34 meV per atom above another structure of this formula, a measured one (COD 9009147) in space group P6_3/mmc."]}, "run_times": {"this_property": ["r²SCAN DFPT Raman tensors and χ⁽²⁾ with their ground state (3 atoms, 147 k-points, 1,176-point non-uniform k-mesh for the field's response in a reduced basis): 5.4 min on 16 vCPUs (AMD EPYC)."]}}